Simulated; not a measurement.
{"formula": "La5AgSe8", "space_group": "I-4", "property": "second-order optical susceptibility", "method": {"name": "r²SCAN perturbation theory to third order, for the electrons at low frequency with the ions held, on the structure from r²SCAN+rVV10", "program": "The DFT code, with our own scripts for the figures over directions", "known_error": "In our tests on 17 crystals with gaps over 1.5 eV in r²SCAN, a main entry was typically 15% from the one measured with infrared light and at worst 3 times it, in NaNO₂, and small entries were far rougher."}, "notes": ["The response has local fields but no excitons, and keeps r²SCAN's own gap, which is about 1.8 eV on its k-mesh, though a mesh can miss the band edges.", "d is half of χ⁽²⁾, in Voigt's notation with x, y and z along a, b and c. Symmetry, and Kleinman's at low frequency, gives the entries that aren't listed, and all change sign in the inverted crystal.", "A powder's d is Kurtz and Perry's root mean square over orientations, which ignores phase matching. The largest d is a size, without its sign.", "The remaining notes are on the crystal's structure and ground state.", "r²SCAN+rVV10 puts Cu's and Ag's filled d levels too high, so such a compound's gap is typically 0.6 to 1.1 eV too narrow, and can close."], "caution": "Some of these results are doubtful; see the notes after them.", "values": {"powder_d_pm_per_V": 7.24, "largest_d_with_pump_and_harmonic_polarised_alike_pm_per_V": 9.9, "light_polarised_for_that_d": "at θ = 55° from z and φ = 40° from x", "d_pm_per_V": {"d14": 8.46, "d31": 1.38}, "refractive_indices_for_light_polarised": {"across c": 2.934, "along c": 2.904}, "miller_ratio_pm_per_V": 0.017}, "structure": {"cell": {"a": 8.982, "c": 9.111}, "sites": [["Ag", "2a", 0, 0, 0], ["La", "2c", 0, 0.5, 0.25], ["La", "8g", 0.1303, 0.251, 0.6317], ["Se", "8g", 0.0684, 0.3176, 0.955], ["Se", "8g", 0.0777, 0.1806, 0.3138]], "relaxed_in": "r²SCAN+rVV10", "starting_structure": "a calculated one from the Materials Project"}, "ground_state": {"method": "r²SCAN+rVV10", "program": "dft", "energy_above_hull_meV_per_atom": 16, "magnetic_order": "none"}, "notes_on_the_results": {"notes": ["Miller's ratio is the powder's d over the cube of the mean linear susceptibility. The run bounds its own numerical error at 0.02 pm/V in an entry of d.", "A polar vibration, at 11 cm⁻¹, is too near zero to tell whether the crystal would distort."]}, "run_times": {"this_property": ["r²SCAN DFPT Raman tensors and χ⁽²⁾ with their ground state (14 atoms, 3×3×3 k-mesh, 4×4×4 k-mesh for the density and further k-points of its own for the field's response): 5.2 min on 16 vCPUs (Intel Xeon)."]}}